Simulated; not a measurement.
{"fragment": "CO", "formula": "CO", "covered_by": "CO*, 4 in the cell, or 3.9 a nm²", "face": "Ir(111)", "about": "Part of a network of reactions for the thermal atomic layer deposition of Ir on itself. The slab was cut from the crystal at rev-vdW-DF2's lattice (a = 3.859 Å), and is 11.1 Å thick, with its lowest 67% of atoms held. In rev-vdW-DF2's tests of this slab with Cl, CO and an adatom, a finer k-mesh than the energies' moved an energy of adsorption by up to 0.02 eV (1.0%), a wider cell (where the site was the same) by 0.05 eV (2.3%), and more held layers by 0.06 eV (2.9%), where the percentages are of those energies' mean size.", "method": "Plane-wave PAW DFT in our DFT code. rev-vdW-DF2 made the structures and vibrations, from starts that learned potentials proposed, and r²SCAN+rVV10, optB88-vdW and RPBE are single points on those structures. optB88-vdW is close kin to rev-vdW-DF2, so their agreement shows little. RPBE has no dispersion, so it binds large fragments too weakly, to the slab and to each other. A star marks what is adsorbed. Energies are electronic, with no zero-point energy unless they say so. PET-MAD ran with D3 dispersion. The slab is Ir96, with its lowest 64 atoms held, in a cell of 1.03 nm² by 27.5 Å, with a dipole correction. Its k-mesh is 2×2 shifted for structures and 3×3 shifted for energies, which are extrapolated from a Gaussian smearing of 0.2 eV. Each energy had a search for lower electronic states. rev-vdW-DF2's also tested for a magnet, and the other methods have spin only where it found one. In a bond or a structure the slab's atoms are marked (s) and the layer's (l), and z is from the slab's highest atom under the layer alone. Atoms count as bonded within 1.22 times the sum of their covalent radii plus 0.1 Å, and hollows of different stacking aren't told apart. Wavenumbers are with the slab held still, so by the reduced mass the stretch of a bond to one of its atoms is too low, by up to about half where that atom is much the lighter. The layer is held still too, so the stretch of a heavy atom's bond to one of its light atoms can be several times too low. The layer's copies are spectators, and whatever the equation names is added to them. Every structure has that same count, which stay whole on the slab but are arranged anew, and its energy is taken against the layer alone, as its own search arranged it, which needn't be the lowest way. What is added can squeeze the spectators into the rest of a small cell, which can cost more than on a wide face at this coverage. Only a metal atom that is added, bare or in a complex, may bond to spectators, and not if one of its ligands is their like. Any other bond to one counts as another species, and so as another step. Whether such a layer would form, or last at a process's temperature, isn't tested here.", "the_layer_alone_in_rev-vdW-DF2": {"copies_by_their_bonds": {"C to 1 Ir": 4}}, "known_errors": ["Against 9 binding energies of H, O and small molecules on Ru, Rh and Ir, derived from measurements, the mean absolute error was 0.33 eV (29% of the mean size) in rev-vdW-DF2, 0.49 (43%) in r²SCAN+rVV10, 0.33 (29%) in optB88-vdW and 0.29 (25%) in RPBE. In rev-vdW-DF2, all of them were too strong. RPBE's error is mostly that of NH₃ and two alkanes, which it binds too weakly or not at all. In rev-vdW-DF2, 7 differences between them of over 0.2 eV (0.61 on average) were 25% off, and 100% had the right sign. So rev-vdW-DF2 missed our pass mark (0.2 eV and 25%, with differences under 50% off and 85% right in sign). Trends between faces are barely tested. No measured case had a halogen, a precursor or a large ligand, or was on Mo or a compound.", "That check is of clean faces. Among spectators only two values were checked, water's binding among O on Ru and CO's barrier to burning among O on Rh (with 0.44 of a layer, against the measured 0.5), and the mean absolute error was 0.18 eV (20% of the mean size) in rev-vdW-DF2, 0.33 (37%) in r²SCAN+rVV10, 0.18 (21%) in optB88-vdW and 0.27 (30%) in RPBE. These are too few for a pass.", "A lower arrangement may exist. A fragment that is no step's reactant has seldom had such a start.", "Of 161 random states and tops on covered faces, a search twice as long from another seed found one lower by over 0.1 eV for 29 (18%), by 1.12 eV at most, and only a higher one for 25. It found one for 1 of the 2 that had none.", "In 14 random cases with no spin in the narrower cells, VASP's r²SCAN+rVV10 gave the saddles' heights over their two ends within 0.008 eV of this program's on average (1.0% of their mean size), and 0.04 eV at worst."], "search": "The learned potential PET-MAD relaxed 56 starts, and then 32 changes to the lowest. Another learned potential relaxed the lowest again. DFT relaxed 5 of the proposed structures.", "reaction": "CO(g) → CO*", "its_energy_eV": {"covered": {"rev-vdW-DF2": -1.93, "r²SCAN+rVV10": -2.18, "optB88-vdW": -1.88, "RPBE": -1.42, "range": "0.76 eV, 41% of their mean size (0.30 eV without RPBE)", "signs": "agree"}, "clean": {"rev-vdW-DF2": -2.18, "r²SCAN+rVV10": -2.43, "optB88-vdW": -2.13, "RPBE": -1.8}}, "rise_from_the_clean_face_eV": {"rev-vdW-DF2": 0.25, "r²SCAN+rVV10": 0.25, "optB88-vdW": 0.25, "RPBE": 0.38, "range": "0.13 eV, 46% of their mean size (0.00 eV without RPBE)", "signs": "agree"}, "in_rev-vdW-DF2": {"bonded": "C to 1 Ir", "bonded_on_the_clean_face": "C to 1 Ir", "bonds_to_the_slab_Å": {"C1–Ir(s)": [1.85]}, "own_bonds_Å": {"C1–O2": 1.16}, "bader_charge_e": -0.12, "bader_charges_e": {"C1": 0.96, "O2": -1.08}, "work_function_eV": {"the_layer_alone": 5.99, "with_it": 6.06}, "wavenumbers_cm-1": "59 77 445 454 489 2000", "to_the_nearest_spectators_Å": ["C1–C(l) 3.14", "C1–C(l) 4.36", "C1–C(l) 4.54"], "structure_Å": "C1 0.00 0.00 1.82; O2 0.06 -0.11 2.97; Ir(s) -0.09 0.16 -0.02; C(l) -1.56 2.73 1.83; C(l) 3.79 -2.16 1.83; C(l) -3.99 -2.17 1.83"}, "run_times": ["a search for a fragment's layers with the learned potential PET-MAD (136 atoms): 3,047 s on 16 vCPUs (AMD EPYC).", "anneals by molecular dynamics, and relaxations with a learned potential, and not DFT (104 atoms): 102 s on one shared H100.", "relaxations with a learned potential, and not DFT, 2 runs (104 to 106 atoms): 1 s each on one shared H100.", "rev-vdW-DF2 relaxation of a slab in our DFT code, 10 runs (104 to 106 atoms): 62 to 453 s each on 16 vCPUs (AMD EPYC, Intel Xeon).", "rev-vdW-DF2 single point on a slab in our DFT code, with a search for lower electronic states, 3 runs (104 to 106 atoms): 61 to 647 s each on 16 vCPUs (AMD EPYC, Intel Xeon).", "a search for a fragment's poses with the learned potential PET-MAD (98 atoms): 158 s on 16 vCPUs (AMD EPYC).", "a search for a fragment's poses among spectators with the learned potential PET-MAD (106 atoms): 240 s on 16 vCPUs (Intel Xeon).", "r²SCAN+rVV10 single point on a slab in our DFT code, with a search for lower electronic states, 2 runs (104 to 106 atoms): 226 to 351 s each on 16 vCPUs (AMD EPYC).", "optB88-vdW single point on a slab in our DFT code, with a search for lower electronic states, 2 runs (104 to 106 atoms): 69 to 276 s each on 16 vCPUs (AMD EPYC, Intel Xeon).", "RPBE single point on a slab in our DFT code, with a search for lower electronic states, 2 runs (104 to 106 atoms): 55 to 77 s each on 16 vCPUs (AMD EPYC).", "rev-vdW-DF2 force constants of an adsorbate by finite differences in our DFT code (106 atoms): 1,037 s on 16 vCPUs (Intel Xeon)."]}